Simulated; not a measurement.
{"material": "amorphous SiO₂/largely crystalline HfO₂ with an oxide layer of 50% Mg and 50% Y", "family": "dipole layers between amorphous silica and largely crystalline hafnia", "design": {"dopant": "Mg", "codopant": "Y", "share": 50}, "added_cations_1e14_per_cm2": {"Mg": 3.63, "Y": 3.63}, "method": "Learned potentials made this structure. NEP89 quenched the two films, and PET-MAD relaxed them, and then, with every mass set to 25 u, melted the middle of the stack at 5000 K, held it at 3200 K for 4.5 ps, cooled it to 1400 K in 9 ps and then to 100 K, and relaxed it. r²SCAN at 500 eV (PAW, Γ point, dipole correction) then relaxed it for up to 12 steps, towards 0.12 eV/Å. Atoms tagged 0 stayed where the potentials put them, and those tagged 2 moved as one body. The undoped stacks' and crystalline oxides' values were calculated beforehand in the DFT code, with the same PAW files. A threshold shift is the vacuum step of a blank, which is the same stack with a layer of HfO₂, less this stack's.", "check_against_measurements": "This method missed its check: for six elements, differences between mean shifts were 0.32 V off, where 0.25 was allowed and predicting no change gives 0.44. That supports a large change's direction, and not its size. The other quantities are unchecked. Measured with Y alone, in other stacks: −0.14 V for 0.1 nm of its oxide, and −0.22 V for 0.7 nm (Zheng et al., IEEE Transactions on Electron Devices, 2022).", "limits": "There is no silicon channel, gate metal or fixed charge, and the layer was put at the interface by hand. The potentials have no explicit long-range electrostatics. PET-MAD's energies favour large dipoles more than r²SCAN's do, so it probably exaggerates differences between layers. The slab's free faces can set its gap. The melt's height is fixed by an assumed volume for each oxide, which the added thickness mostly repeats.", "note": "This is one small glass. Its step scatters from glass to glass by 0.6 to 1.2 V, depending on the layer, so only the mean of many is a prediction. A state's shares are as the DFT code divides it among the atoms, and another division would give other shares.", "zero_of_the_shifts": "The blank only adds HfO₂ to HfO₂, which should shift nothing, yet its vacuum step lies 0.26 ± 0.05 V from that of the stack with no layer, for an unknown cause. So the zero of these shifts is unsure by about that much, and those from the blank were mostly more negative than the measured ones.", "threshold_shift_of_all_cells_V": {"mean": -0.422, "standard_error": 0.072, "cells": 128, "mean_from_the_stack_with_no_layer": -0.158}, "r2SCAN": {"vacuum_step_hafnia_less_silica_eV": -2.504, "slab_gap_eV": 3.5, "highest_filled_state_shares": {"Si": 0.04, "O": 0.95, "Hf": 0.0, "Y": 0.0, "Mg": 0.01}, "lowest_empty_state_shares": {"Si": 0.0, "O": 0.39, "Hf": 0.6, "Y": 0.0, "Mg": 0.0}, "threshold_shift_V": 0.72, "largest_force_left_eV_per_angstrom": 0.114, "dopants": {"Mg": {"effective_coordination_number": 4.7, "oxygen_bond_angstrom": 2.048, "share_of_its_oxygens_on_Si": 0.61, "share_of_its_oxygens_on_Hf": 0.44}, "Y": {"effective_coordination_number": 5.13, "oxygen_bond_angstrom": 2.245, "share_of_its_oxygens_on_Si": 0.84, "share_of_its_oxygens_on_Hf": 0.26}}, "Si_O_Si_bridges": 39, "oxygens_on_one_Si": 18, "O_O_bonds": 0}, "structure_from_the_learned_potentials": {"cell_angstrom": [10.5, 10.5, 29.0], "elements": "Si Si Si O O Si O Si O O O O O Si O Si O Si O O O Si O O Si O O O O O Si Si Si O Si Si O Si O O O O Si O Si O O O O O Si Si O O O Si Si O O O Si O O Si O O O O O O O O O O Hf O Hf Hf Hf O O Hf O O O O O O Hf Hf O Hf Hf O O Hf Hf O O Hf Hf Hf O O O Hf O Hf O Hf Hf O O O O O Hf O O Hf O O O O O O O O O O Hf O O O O O Hf O O Hf O O O Hf O O Y O Mg Y O O O Mg Mg O O O Y Mg O Y", "tags": "011111111000010101011101111100100011001111100111110000000001000010010111211122221121122112212122121221212111221211121122111121211211222121222221111111111111111111", "positions_angstrom": [[6.223, 4.49, 6.701], [6.314, 4.162, 9.862], [8.616, 2.482, 10.894], [5.022, 5.966, 12.758], [9.234, 2.107, 12.359], [1.23, 5.602, 10.943], [1.079, 4.795, 9.549], [9.842, 5.434, 13.48], [10.49, 5.445, 11.976], [4.187, 0.811, 6.05], [7.568, 8.087, 6.152], [6.368, 3.982, 8.228], [7.666, 4.291, 5.953], [2.236, 9.194, 13.266], [9.73, 7.758, 7.633], [4.104, 4.76, 12.002], [4.166, 2.169, 8.244], [4.569, 3.649, 14.683], [9.373, 4.705, 7.887], [6.959, 10.222, 11.065], [4.529, 4.928, 15.74], [9.9, 2.364, 13.895], [4.89, 8.663, 6.505], [1.347, 5.566, 16.463], [7.131, 9.295, 14.88], [7.031, 5.614, 9.905], [6.929, 7.584, 11.428], [6.143, 3.573, 14.26], [3.679, 10.112, 8.344], [10.27, 10.38, 7.36], [7.45, 0.094, 9.545], [9.988, 9.17, 8.374], [6.169, 7.696, 6.961], [6.127, 0.39, 8.525], [6.366, 7.054, 9.935], [5.336, 7.384, 12.004], [9.416, 6.224, 5.603], [9.2, 7.764, 6.098], [9.609, 3.512, 10.215], [4.966, 8.704, 12.761], [0.833, 9.198, 14.035], [10.066, 8.86, 11.236], [0.991, 8.622, 10.61], [8.571, 9.499, 9.051], [10.389, 3.931, 8.9], [4.396, 0.978, 10.559], [8.47, 1.336, 9.774], [7.114, 3.144, 10.858], [2.154, 9.2, 11.646], [6.13, 0.04, 14.483], [9.216, 4.729, 6.257], [3.746, 9.859, 6.723], [6.428, 7.874, 8.584], [5.076, 3.48, 6.095], [2.205, 9.547, 6.183], [0.645, 10.102, 6.027], [0.906, 2.618, 6.358], [0.977, 9.071, 8.994], [0.717, 1.18, 5.555], [1.424, 7.093, 10.479], [3.995, 2.358, 6.624], [5.842, 6.102, 6.662], [2.51, 2.918, 6.232], [4.596, 0.791, 9.006], [2.625, 5.193, 11.639], [0.59, 2.769, 7.978], [10.373, 3.712, 5.681], [3.247, 10.434, 13.638], [10.183, 8.895, 5.332], [6.256, 7.953, 15.095], [4.879, 4.242, 10.664], [4.81, 7.126, 10.471], [9.694, 4.709, 21.846], [8.75, 1.687, 14.852], [7.861, 4.722, 18.253], [0.728, 8.91, 16.663], [0.945, 0.574, 22.139], [6.194, 8.482, 23.236], [2.69, 3.236, 23.238], [6.194, 9.956, 21.846], [2.428, 1.104, 17.863], [9.718, 2.082, 19.434], [6.193, 1.984, 21.653], [0.96, 0.798, 20.012], [4.398, 6.264, 19.883], [4.442, 1.939, 23.611], [0.943, 1.944, 23.611], [5.852, 9.125, 18.61], [6.274, 2.216, 19.59], [9.693, 3.238, 23.238], [2.695, 9.959, 21.852], [9.657, 7.141, 19.584], [6.19, 3.234, 23.238], [2.876, 7.89, 14.182], [0.944, 7.192, 23.612], [9.696, 8.487, 23.24], [4.391, 10.374, 18.047], [2.694, 1.986, 21.653], [3.021, 9.297, 19.035], [4.443, 0.572, 22.138], [4.441, 5.82, 22.131], [7.684, 10.044, 18.293], [6.196, 7.232, 21.649], [6.355, 6.149, 17.723], [7.939, 1.939, 23.609], [1.095, 10.025, 18.348], [0.832, 3.292, 19.789], [2.538, 2.295, 19.513], [7.944, 7.189, 23.605], [0.943, 5.825, 22.135], [2.663, 7.373, 19.507], [0.939, 4.386, 23.664], [7.932, 5.995, 20.041], [9.553, 5.933, 17.997], [4.234, 2.275, 15.436], [4.442, 4.38, 23.659], [4.459, 5.3, 17.832], [1.051, 5.982, 19.827], [9.699, 1.988, 21.654], [2.694, 8.484, 23.238], [6.256, 1.137, 17.806], [5.679, 3.85, 18.737], [10.166, 3.936, 14.08], [7.889, 0.763, 19.956], [7.942, 4.382, 23.66], [0.1, 6.584, 14.333], [9.696, 9.959, 21.851], [2.878, 3.974, 18.394], [9.778, 3.371, 17.849], [6.192, 4.706, 21.846], [1.413, 7.31, 15.518], [0.719, 8.453, 19.496], [4.445, 7.187, 23.605], [2.692, 7.236, 21.651], [9.704, 7.238, 21.652], [4.409, 1.232, 19.841], [7.942, 5.821, 22.133], [3.182, 6.874, 17.667], [2.69, 4.708, 21.849], [7.943, 0.57, 22.138], [4.446, 9.629, 23.663], [7.942, 9.631, 23.664], [0.946, 9.634, 23.668], [0.784, 4.691, 18.112], [8.03, 3.256, 19.681], [3.822, 9.994, 16.257], [5.162, 0.337, 12.354], [9.722, 0.448, 18.031], [4.492, 8.934, 14.761], [9.933, 10.238, 15.208], [3.824, 3.721, 13.234], [0.697, 1.486, 14.413], [7.873, 9.79, 16.281], [2.771, 1.017, 15.225], [6.342, 7.314, 19.522], [8.274, 5.72, 13.616], [8.277, 8.446, 19.188], [8.379, 9.225, 13.865], [6.795, 2.033, 15.679], [8.347, 8.944, 11.923], [7.458, 4.017, 16.463], [6.76, 5.641, 15.098]]}, "structure_after_r2SCAN": {"cell_angstrom": [10.5, 10.5, 29.0], "elements": "Si Si Si O O Si O Si O O O O O Si O Si O Si O O O Si O O Si O O O O O Si Si Si O Si Si O Si O O O O Si O Si O O O O O Si Si O O O Si Si O O O Si O O Si O O O O O O O O O O Hf O Hf Hf Hf O O Hf O O O O O O Hf Hf O Hf Hf O O Hf Hf O O Hf Hf Hf O O O Hf O Hf O Hf Hf O O O O O Hf O O Hf O O O O O O O O O O Hf O O O O O Hf O O Hf O O O Hf O O Y O Mg Y O O O Mg Mg O O O Y Mg O Y", "tags": "011111111000010101011101111100100011001111100111110000000001000010010111211122221121122112212122121221212111221211121122111121211211222121222221111111111111111111", "positions_angstrom": [[6.223, 4.49, 6.701], [6.327, 4.156, 9.849], [8.621, 2.469, 10.83], [5.004, 5.974, 12.722], [9.243, 2.046, 12.276], [1.272, 5.642, 10.85], [1.089, 4.826, 9.477], [9.844, 5.496, 13.332], [10.502, 5.545, 11.845], [4.187, 0.811, 6.05], [7.568, 8.087, 6.152], [6.368, 3.982, 8.228], [7.666, 4.291, 5.953], [2.255, 9.247, 13.167], [9.73, 7.758, 7.633], [4.09, 4.752, 11.944], [4.166, 2.169, 8.244], [4.51, 3.62, 14.572], [9.373, 4.705, 7.887], [6.99, 10.271, 11.036], [4.469, 4.931, 15.576], [9.906, 2.405, 13.779], [4.89, 8.663, 6.505], [1.32, 5.569, 16.247], [7.122, 9.298, 14.756], [7.06, 5.6, 9.914], [6.881, 7.602, 11.384], [6.071, 3.543, 14.087], [3.679, 10.112, 8.344], [10.27, 10.38, 7.36], [7.458, 0.116, 9.505], [9.988, 9.17, 8.374], [6.169, 7.696, 6.961], [6.127, 0.39, 8.525], [6.351, 7.019, 9.906], [5.288, 7.399, 11.939], [9.416, 6.224, 5.603], [9.2, 7.764, 6.098], [9.626, 3.529, 10.226], [4.918, 8.743, 12.648], [0.867, 9.265, 13.959], [10.084, 8.712, 11.2], [1.022, 8.595, 10.57], [8.571, 9.499, 9.051], [10.389, 3.931, 8.9], [4.369, 1.012, 10.548], [8.48, 1.366, 9.672], [7.118, 3.122, 10.833], [2.147, 9.275, 11.563], [6.107, 0.047, 14.429], [9.216, 4.729, 6.257], [3.746, 9.859, 6.723], [6.428, 7.874, 8.584], [5.076, 3.48, 6.095], [2.205, 9.547, 6.183], [0.645, 10.102, 6.027], [0.906, 2.618, 6.358], [0.977, 9.071, 8.994], [0.717, 1.18, 5.555], [1.6, 7.118, 10.414], [3.995, 2.358, 6.624], [5.842, 6.102, 6.662], [2.51, 2.918, 6.232], [4.596, 0.791, 9.006], [2.617, 5.182, 11.597], [0.59, 2.769, 7.978], [10.373, 3.712, 5.681], [3.261, 10.485, 13.538], [10.183, 8.895, 5.332], [6.238, 7.958, 14.931], [4.89, 4.232, 10.635], [4.783, 7.068, 10.418], [9.593, 4.828, 21.612], [8.752, 1.747, 14.75], [7.754, 4.838, 18.024], [0.632, 8.925, 16.536], [0.844, 0.693, 21.905], [6.093, 8.602, 23.002], [2.589, 3.355, 23.004], [6.093, 10.075, 21.613], [2.332, 1.189, 17.634], [9.63, 2.174, 19.19], [6.093, 2.103, 21.419], [0.871, 0.9, 19.792], [4.292, 6.364, 19.658], [4.341, 2.058, 23.377], [0.843, 2.063, 23.377], [5.771, 9.206, 18.402], [6.185, 2.316, 19.358], [9.593, 3.357, 23.004], [2.594, 10.078, 21.618], [9.577, 7.229, 19.354], [6.09, 3.354, 23.004], [2.874, 7.912, 14.05], [0.843, 7.311, 23.378], [9.596, 8.606, 23.006], [4.317, 10.458, 17.846], [2.593, 2.106, 21.419], [2.942, 9.393, 18.855], [4.343, 0.692, 21.904], [4.341, 5.94, 21.898], [7.612, 10.116, 18.108], [6.096, 7.352, 21.415], [6.249, 6.24, 17.533], [7.839, 2.059, 23.375], [1.014, 10.102, 18.15], [0.739, 3.383, 19.562], [2.447, 2.383, 19.28], [7.844, 7.309, 23.371], [0.842, 5.945, 21.901], [2.562, 7.471, 19.278], [0.839, 4.506, 23.431], [7.843, 6.091, 19.816], [9.47, 6.013, 17.772], [4.202, 2.268, 15.365], [4.342, 4.5, 23.425], [4.358, 5.39, 17.615], [0.954, 6.075, 19.6], [9.599, 2.108, 21.421], [2.594, 8.604, 23.004], [6.19, 1.202, 17.602], [5.568, 3.93, 18.503], [10.163, 3.982, 13.902], [7.804, 0.867, 19.747], [7.841, 4.501, 23.427], [0.077, 6.647, 14.209], [9.595, 10.078, 21.617], [2.797, 4.07, 18.206], [9.713, 3.42, 17.599], [6.092, 4.825, 21.612], [1.404, 7.366, 15.388], [0.632, 8.55, 19.317], [4.344, 7.307, 23.371], [2.592, 7.355, 21.417], [9.604, 7.357, 21.418], [4.313, 1.328, 19.621], [7.842, 5.94, 21.9], [3.072, 6.988, 17.425], [2.59, 4.828, 21.616], [7.843, 0.69, 21.904], [4.345, 9.748, 23.429], [7.842, 9.75, 23.43], [0.845, 9.754, 23.434], [0.691, 4.76, 17.888], [7.936, 3.348, 19.418], [3.683, 9.974, 16.118], [5.204, 0.389, 12.295], [9.641, 0.52, 17.827], [4.479, 8.975, 14.648], [9.895, 10.278, 15.063], [3.768, 3.682, 13.135], [0.698, 1.536, 14.314], [7.877, 9.76, 16.149], [2.682, 1.067, 15.089], [6.251, 7.404, 19.29], [8.268, 5.751, 13.438], [8.19, 8.534, 19.013], [8.355, 9.259, 13.73], [6.793, 2.094, 15.526], [8.349, 8.926, 11.804], [7.395, 4.118, 16.244], [6.689, 5.669, 14.812]]}, "run_times": ["melt and quench of 2 cells with the learned potential PET-MAD, 64 runs (162 atoms): 3,751 to 5,517 s each on 4 vCPUs (AMD EPYC).", "r²SCAN relaxation, 128 runs (162 atoms): 134 to 1,151 s each on 16 vCPUs (AMD EPYC, Intel Xeon).", "HSE06 single point, 4 runs (162 atoms): 426 to 586 s each on 16 vCPUs (AMD EPYC)."]}